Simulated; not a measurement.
{"formula": "TaNiPd6", "space_group": "I4/mmm", "property": "magnetic ground state among collinear orders", "method": {"name": "r²SCAN", "program": "dft", "known_error": "On metals of V to Ni other than oxides and halides in our tests, it told rightly whether a magnet has a net moment or is an antiferromagnet in 82 of 96, made strong magnets' net moments 14% too large on average, and gave moments to 13 of 22 that have no magnetic order. Its competing phases and elements may have used any of our builds. Put on one zero, their energies agreed within 0.13 meV per atom in nine of ten, but about one magnetic run in fifty ended in another state."}, "notes": ["The values leave out spin–orbit coupling."], "values": {"magnetic_order": "none", "kind_of_order_is_decided_in_this_method": true, "net_moment_μB_per_formula_unit": 0.0}, "structure": {"cell": {"a": 3.89, "c": 15.414}, "sites": [["Ta", "2a", 0, 0, 0], ["Ni", "2b", 0, 0, 0.5], ["Pd", "4e", 0, 0, 0.2522], ["Pd", "8g", 0, 0.5, 0.1175]], "relaxed_in": "r²SCAN", "starting_structure": "a calculated one from the Alexandria database"}, "ground_state": {"method": "r²SCAN", "program": "dft", "energy_above_hull_meV_per_atom": 26}, "notes_on_the_results": {"notes": ["No lower state came from starting with parallel or opposed spins."]}}